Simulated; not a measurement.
{"formula": "Zr5Zn", "space_group": "C2/m", "property": "relaxed structure and formation energy", "method": {"name": "r²SCAN", "program": "dft", "known_error": "On alloys and other crystals with few anions or none in our tests, it missed measured formation enthalpies by 0.05 eV per atom and volumes by 1.5% on average. Its competing phases and elements may have used any of our builds. Put on one zero, their energies agreed within 0.13 meV per atom in nine of ten, but about one magnetic run in fifty ended in another state."}, "notes": ["DFT took every step of the relaxation. No distortion of lower symmetry was looked for, except any that an order of spins or orbitals brings, so the crystal may be unstable against one.", "The hull is built from a list of measured and predicted phases of these elements, in the same method. Most of those were relaxed by a learned potential and then loosely by DFT, which in a few left the potential's cell as it was.", "In our tests the cohesive energies of 22 transition metals missed by 0.4 eV per atom on average, and a compound carries its elements' errors in proportion.", "The states at the Fermi level are averaged over about 0.1 eV.", "A label such as Zr1 counts that element's sites, in the structure's order.", "The formation energy is relative to ω-Zr (lower in r²SCAN than its usual form) and hcp Zn."], "caution": "Some of these results are doubtful; see the notes after them.", "structure": {"cell": {"a": 10.208, "b": 4.045, "c": 6.62, "beta": 109.8}, "sites": [["Zr", "2a", 0, 0, 0], ["Zr", "4i", 0.3353, 0, 0.1766], ["Zr", "4i", 0.3416, 0, 0.6521], ["Zn", "2c", 0, 0, 0.5]], "relaxed_in": "r²SCAN", "before_relaxation": {"source": "a calculated one from the Alexandria database", "space_group": "C2/m", "cell": {"a": 10.222, "b": 4.054, "c": 6.643, "beta": 109.74}, "sites": [["Zr", "2a", 0, 0, 0], ["Zr", "4i", 0.3338, 0, 0.1755], ["Zr", "4i", 0.3415, 0, 0.6534], ["Zn", "2c", 0, 0, 0.5]]}}, "values": {"formation_energy_eV_per_atom": -0.035, "energy_above_hull_meV_per_atom": 72, "cohesive_energy_eV_per_atom": 5.02, "band_gap_eV": 0.0, "states_at_fermi_level_per_eV_per_atom": 1.02, "unenhanced_sommerfeld_coefficient_mJ_per_K2_per_mol_of_atoms": 2.41, "density_g_per_cm3": 6.73, "volume_Å3_per_atom": 21.44, "magnetic_order": "none", "dimensions_of_bonding": 3, "is_polar": false, "nearest_neighbours_Å": {"Zr–Zn": 2.97, "Zr–Zr": 3.02}, "neighbours": {"Zr1": "10 Zr (4 at 3.08, 4 at 3.10 and 2 at 3.22 Å) and 2 Zn at 3.31 Å [cuboctahedron]", "Zr2": "2 Zn at 3.01 Å and 10 Zr at 3.10 to 3.49 Å [cuboctahedron]", "Zr3": "3 Zn (2 at 2.97 and 1 at 3.29 Å) and 9 Zr at 3.02 to 3.49 Å [cuboctahedron]", "Zn": "12 Zr at 2.97 to 3.31 Å [cuboctahedron]"}, "lowest_mixture_of_other_formulas": [{"formula": "Zr", "share_of_atoms": 0.667}, {"formula": "ZrZn", "space_group": "Pm-3m", "share_of_atoms": 0.333, "formation_energy_eV_per_atom": -0.322, "structure_is_from": "the Materials Project"}], "energy_above_that_mixture_meV_per_atom": 72}, "notes_on_the_results": {"notes": ["Started from a learned potential's guess instead, DFT relaxes the crystal into another form, which isn't clearly lower.", "Another structure of this formula, one from Alexandria in space group P4/mmm, lies 28 meV per atom below the crystal. That structure has a formation energy of −0.063 eV per atom and 21.8 Å³ per atom, and is listed with 6 atoms in its primitive cell. On its own mesh of k-points, that structure's gap is zero in r²SCAN.", "No lower state came from starting with parallel or opposed spins."]}, "run_times": {"relaxation_and_ground_state": ["The learned potential PET-MAD, first guess at the structure, which DFT may not use (6 atoms): 16 s on 4 vCPUs (AMD EPYC).", "r²SCAN single point, 27 runs (6 atoms): from 11 s (240 k-points, light settings) to 46 s (288 k-points, spin-polarised, light settings) on 4 vCPUs (Intel Xeon), summing to 12 min.", "r²SCAN single point, 7 runs (12 atoms, spin-polarised, light settings): from 9 s to 25 s (both of those: 144 k-points) on 16 vCPUs (Intel Xeon), summing to 1.9 min.", "r²SCAN relaxation, 3 runs (6 atoms, 288 k-points): from 6 s (2 steps) to 29 s (8 steps) on 16 vCPUs (Intel Xeon), summing to 45 s.", "r²SCAN relaxation (6 atoms, 108 k-points, 5 steps): 13 s on 4 vCPUs (Intel Xeon).", "r²SCAN single point with band energies (6 atoms, 392 k-points, bands at 463 k-points): 13 s on 16 vCPUs (Intel Xeon).", "Together these used 93 vCPU-minutes."]}}